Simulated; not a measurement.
{"formula": "La2InSn8", "space_group": "P4/mmm", "property": "electric field gradients and quadrupole couplings", "method": {"name": "r²SCAN", "program": "dft", "known_error": "In our tests on 74 crystals, 83 quadrupole couplings of various elements lay typically 10% from the measured ones, and within 25% four times in five, though small ones can be far off."}, "notes": ["Spin–orbit coupling is left out, which can move the gradients at and beside In and Sn. In our tests it moved some heavy elements' by next to nothing, and Bi's in Bi₂Se₃ by over half.", "The remaining notes are on the crystal's structure and ground state.", "r²SCAN puts grey tin, the reference for Sn, about 0.1 eV per atom too far below white tin, the metal (against the real difference in Mehl et al., arXiv:2010.07168). So a metal's formation energy can be about 0.1 eV too high for each Sn atom, as our fit to measured intermetallics also finds, with a wide scatter. That changes its energy above the hull only where elemental Sn is a competing phase."], "caution": "Some of these results are doubtful; see the notes after them.", "structure": {"cell": {"a": 4.65, "c": 14.713}, "sites": [["La", "2g", 0, 0, 0.3381], ["In", "1a", 0, 0, 0], ["Sn", "2e", 0, 0.5, 0.5], ["Sn", "2h", 0.5, 0.5, 0.3147], ["Sn", "4i", 0, 0.5, 0.1533]], "relaxed_in": "r²SCAN", "starting_structure": "a calculated one from the Alexandria database"}, "values": {"sites": null}, "ground_state": {"method": "r²SCAN", "program": "dft", "energy_above_hull_meV_per_atom": 88, "magnetic_order": "none"}, "notes_on_the_results": {"notes": ["The gradients are for atoms at rest. Vzz is the tensor's principal value of largest size, in 10²¹ V/m², and η its asymmetry. C_Q is the size of eQVzz/h, for ¹¹⁵In, which has spin 9/2 and Q = +772 mb (Stone, IAEA, INDC(NDS)-0833, 2021). A site's number counts its element's sites in the structure's order. None is given as a value, since a gradient at In didn't settle.", "The gradient at In didn't settle, since its Vzz of about −0.58 changes by 0.21 on a coarser mesh of k-points.", "Vzz at other sites: La +2.57, Sn1 +18.4, Sn2 +22.1, Sn3 +8.84.", "At another element's site that isn't called unsure, a coarser mesh of k-points may change the gradient by up to a quarter, or by 0.04 × 10²¹ V/m² where it is small."]}, "run_times": {"this_property": ["r²SCAN single point with electric field gradients (11 atoms, 588 k-points): 16 s on 16 vCPUs (AMD EPYC).", "r²SCAN single point with electric field gradients (11 atoms, 288 k-points): 26 s on 4 vCPUs (AMD EPYC).", "Together these used 6.0 vCPU-minutes."]}}